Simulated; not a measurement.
{"formula": "Ba2ScNpSe6", "space_group": "P2_1/c", "property": "relaxed structure and formation energy", "method": {"name": "r²SCAN+rVV10", "program": "dft", "known_error": "On compounds of Pa to Cm in our tests, with or without rVV10, it missed over 50 measured formation enthalpies by 0.07 to 0.08 eV per atom and 147 volumes by 2.2% on average."}, "notes": ["A learned potential took the relaxation's first steps, and DFT finished it. No distortion of lower symmetry was looked for, except any that an order of spins or orbitals brings, so the crystal may be unstable against one.", "The values with spin–orbit coupling rest on a further run, with no atom moved and the spins started along c. All the others leave it out. With Pa to Cm we haven't tested the coupling's effect on the formation energy against measurement, and it can differ much between functionals and between programs.", "The hull is built from a list of measured and predicted phases of these elements, in the same method. Most of those were relaxed by a learned potential and then loosely by DFT, which in a few left the potential's cell as it was.", "In our tests the cohesive energies of 22 transition metals missed by 0.4 eV per atom on average, and a compound carries its elements' errors in proportion.", "In our tests the cohesive energies of Th to Cm missed by up to 1 eV per atom.", "A label such as Se1 counts that element's sites, in the structure's order.", "The formation energy is relative to bcc Ba, hcp Sc (ferromagnetic in r²SCAN+rVV10, unlike the real metal; the moments lower that metal by about 40 meV per Sc atom), α-Np and trigonal Se.", "Our list of phases has no other structure of this formula, so none was compared.", "A partly filled 5f shell has several states in r²SCAN, and a calculation can end in one that is up to 0.1 eV per atom above the lowest, with another gap and another ranking of the magnetic orders.", "The moments on neptunium are the spins alone, without the orbital moment, which opposes the spin and is usually as large or larger. The real moments on neptunium, and their order, may be quite different, or they may vanish.", "Neptunium has no stable isotope, so this crystal is radioactive.", "r²SCAN+rVV10 can choose the wrong magnetic order, or give one to a crystal that really has none."], "caution": "Some of these results are doubtful; see the notes after them.", "structure": {"cell": {"a": 7.322, "b": 7.556, "c": 12.843, "beta": 125.01}, "sites": [["Ba", "4e", 0.2326, 0.0654, 0.7498], ["Sc", "2a", 0, 0, 0], ["Np", "2d", 0.5, 0, 0.5], ["Se", "4e", 0.1582, 0.2043, 0.4594], ["Se", "4e", 0.2579, 0.7002, 0.4615], ["Se", "4e", 0.3249, 0.0067, 0.2477]], "relaxed_in": "r²SCAN+rVV10", "before_relaxation": {"source": "a calculated one from the Alexandria database", "space_group": "P2_1/c", "cell": {"a": 7.366, "b": 7.653, "c": 12.892, "beta": 124.61}, "sites": [["Ba", "4e", 0.231, 0.0648, 0.7487], ["Sc", "2a", 0, 0, 0], ["Np", "2d", 0.5, 0, 0.5], ["Se", "4e", 0.1625, 0.206, 0.4612], ["Se", "4e", 0.2579, 0.7028, 0.4618], ["Se", "4e", 0.3217, 0.0083, 0.2478]]}}, "values": {"formation_energy_eV_per_atom": -1.92, "energy_above_hull_meV_per_atom": 55, "cohesive_energy_eV_per_atom": 4.9, "band_gap_eV": 0.44, "gap_is_direct": false, "least_direct_gap_eV": 0.46, "density_g_per_cm3": 5.88, "volume_Å3_per_atom": 29.1, "magnetic_order": "antiferromagnetic", "kind_of_order_is_decided_in_this_method": true, "net_moment_μB_per_formula_unit": 0.0, "formation_energy_with_spin_orbit_eV_per_atom": -1.928, "band_gap_with_spin_orbit_eV": 0.55, "dimensions_of_bonding": 3, "is_polar": false, "nearest_neighbours_Å": {"Sc–Se": 2.66, "Np–Se": 2.72, "Ba–Se": 3.27}, "neighbours": {"Ba": "8 Se at 3.27 to 3.60 Å [1 more Se at 4.14 Å]", "Sc": "6 Se (2 at 2.66, 2 at 2.68 and 2 at 2.70 Å) [ScSe₆ octahedron]", "Np": "6 Se (4 at 2.72 and 2 at 2.74 Å) [NpSe₆ octahedron]", "Se1": "1 Sc at 2.70 Å, 1 Np at 2.72 Å and 3 Ba (1 at 3.28, 1 at 3.50 and 1 at 3.60 Å)", "Se2": "1 Sc at 2.68 Å, 1 Np at 2.74 Å and 3 Ba (1 at 3.30, 1 at 3.49 and 1 at 3.58 Å)", "Se3": "1 Sc at 2.66 Å, 1 Np at 2.72 Å and 2 Ba at 3.27 and 3.31 Å"}, "lowest_mixture_of_other_formulas": [{"formula": "BaNpSe3", "space_group": "Pnma", "share_of_atoms": 0.5, "formation_energy_eV_per_atom": -1.957, "structure_is_from": "Alexandria"}, {"formula": "BaSc2Se4", "space_group": "Pnma", "share_of_atoms": 0.35, "formation_energy_eV_per_atom": -2.143, "structure_is_by_analogy": true}, {"formula": "BaSe3", "space_group": "P-42_1m", "share_of_atoms": 0.1, "formation_energy_eV_per_atom": -1.266, "structure_is_from": "the Materials Project"}, {"formula": "BaSe", "space_group": "Fm-3m", "share_of_atoms": 0.05, "formation_energy_eV_per_atom": -2.395, "structure_is_from": "the Materials Project"}], "energy_above_that_mixture_meV_per_atom": 55}, "notes_on_the_results": {"notes": ["Through its 8 Se, Ba shares faces with 1 Sc and 1 Np, edges with 4 Ba, 2 Sc and 2 Np, and corners with 6 Ba, 1 Sc and 1 Np. Through its 6 Se, Sc shares faces with 2 Ba, edges with 4 Ba, and corners with 2 Ba and 6 Np. Through its 6 Se, Np shares faces with 2 Ba, edges with 4 Ba, and corners with 2 Ba and 6 Sc.", "Its gap is called direct or indirect in the zone of the magnetic cell, which is twice as large as the crystal's primitive cell and folds its bands. r²SCAN puts the filled 5f levels of neptunium too high and the empty ones too low, so the real gap may be much wider than r²SCAN's.", "Spin–orbit coupling changes the gap by at most a third, and on average narrows the direct gaps by under a third of the least one, so the bands are taken not to be inverted by it. Its band edges weren't searched for again with spin–orbit coupling, so its gap with that may be too wide."]}, "run_times": {"relaxation_and_ground_state": ["The learned potential PET-OMat, first guess at the structure, which DFT may not use (20 atoms): 7 s on 4 vCPUs (AMD EPYC).", "r²SCAN+rVV10 single point, 13 runs (spin-polarised): from 73 s (20 atoms, 24 k-points, light settings) to 12 min (40 atoms, 36 k-points) on 16 vCPUs (Intel Xeon), summing to 49 min.", "r²SCAN+rVV10 single point (20 atoms, 24 k-points, light settings): 84 s on 4 vCPUs (Intel Xeon).", "r²SCAN+rVV10 relaxation (20 atoms, 36 k-points, spin-polarised, 7 steps): 9.0 min on 16 vCPUs (Intel Xeon).", "r²SCAN+rVV10 single point with band energies, 3 runs (40 atoms, spin-polarised): from 4.5 min (12 k-points, bands at 12 k-points) to 12 min (36 k-points, bands at 61 k-points) on 16 vCPUs (Intel Xeon), summing to 25 min.", "r²SCAN+rVV10+SOC single point with band energies (40 atoms, 12 k-points, bands at 12 k-points): 87 min on 16 vCPUs (Intel Xeon).", "Together these used 45 vCPU-hours."]}}